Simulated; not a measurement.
{"formula": "La2Ag4InGa3", "space_group": "P-4m2", "property": "plasma frequency and Fermi velocity", "method": {"name": "r²SCAN", "program": "The DFT code and BoltzTraP2 26.3.1", "known_error": "In our tests on 28 metals, its plasma frequencies missed the measured ones by 13% in the median and were mostly too high, most of all in the magnets Fe and FeSn, at 1.7 and 2.6 times the measured."}, "notes": ["BoltzTraP2 interpolated the bands from 1536 irreducible k-points. The sums over the Fermi surface are at 300 K, without spin–orbit coupling. The plasma frequency is Drude's, unscreened. All electrons are taken to have one mean free path λ, which isn't calculated. Correlations that make electrons heavier are left out."], "values": {"plasma_frequency_eV": 4.85, "rms_fermi_velocity_1e5_m_per_s": 5.7, "resistivity_times_mean_free_path_1e-16_ohm_m2": 13.2, "lowest_plasma_frequency_eV": 4.29, "highest_plasma_frequency_eV": 5.1, "resistivity_times_mean_free_path_along_best_axis_1e-16_ohm_m2": 11.8, "resistivity_times_mean_free_path_along_worst_axis_1e-16_ohm_m2": 17.3}, "structure": {"cell": {"a": 4.451, "c": 11.077}, "sites": [["La", "2g", 0, 0.5, 0.2403], ["Ag", "1a", 0, 0, 0], ["Ag", "1b", 0.5, 0.5, 0], ["Ag", "2g", 0, 0.5, 0.643], ["In", "1c", 0.5, 0.5, 0.5], ["Ga", "1d", 0, 0, 0.5], ["Ga", "2g", 0, 0.5, 0.872]], "relaxed_in": "r²SCAN", "starting_structure": "a calculated one from the Alexandria database"}, "ground_state": {"method": "r²SCAN", "program": "dft", "energy_above_hull_meV_per_atom": 59, "magnetic_order": "none"}, "notes_on_the_results": {"notes": ["The plasma frequency is 5.10 eV in the ab plane and 4.29 along c, with a root mean square of 4.85. On their own k-mesh, these sums have 0.61 states per eV and atom at the Fermi level.", "The resistivity times λ is 11.8 × 10⁻¹⁶ Ω m² in the ab plane and 17.3 along c, with a harmonic mean of 13.2."]}, "run_times": {"this_property": ["r²SCAN single point with band energies (10 atoms, 196 k-points, bands at 50 k-points): 24 s on 4 vCPUs (AMD EPYC).", "r²SCAN single point with band energies, 9 runs (10 atoms, 196 k-points): from 16 s (bands at 105 k-points) to 40 s (bands at 768 k-points) on 16 vCPUs (AMD EPYC), summing to 4.6 min.", "BoltzTraP2, band interpolation and Boltzmann transport, 5 runs (10 atoms, 7 bands): from 5 s (50 irreducible k-points) to 24 s (1,536 irreducible k-points) on 4 vCPUs (AMD EPYC), summing to 49 s.", "Together these used 78 vCPU-minutes."]}}